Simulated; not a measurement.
{"formula": "Pb2HgO2(SO4)", "space_group": "P-1", "property": "effective masses", "method": {"name": "r²SCAN+rVV10 without spin–orbit coupling or phonons, as the bare bands' conductivity masses, averaged over each edge's carriers at 300 K", "program": "The DFT code and BoltzTraP2 26.3.1", "known_error": "In our tests against HSE06 with spin–orbit coupling, r²SCAN's mean masses were 8% off for the electrons of 12 semiconductors and 13% off for the holes of nine, which were mostly too light."}, "notes": ["A carrier's mass is the harmonic mean over directions.", "The distance to the next band is the least at one k-point, among the states within 0.1 eV of the edge.", "Spin–orbit coupling on its heavy atoms can change the masses markedly.", "Coordinates of k are in the reciprocal axes of the conventional cell.", "The remaining notes are on the crystal's structure and ground state.", "The gap in r²SCAN+rVV10 is typically 20 to 30% too narrow, by our tests."], "caution": "The crystal's structure or ground state is in some doubt; see the notes after the results.", "values": {"electron_mass_mₑ": 0.75, "electron_masses_by_direction_mₑ": {"at 18° from [01−1]": 0.61, "at 12° from [1−1−1]": 0.65, "at 17° from [110]": 1.2}, "electron_density_of_states_mass_mₑ": 0.77, "effective_density_of_conduction_states_at_300_K_per_cm3": 1.7e+19, "conduction_bottom_at": "zone-boundary point k = (0, 0.5, 0)", "distance_to_the_next_conduction_band_eV": 0.46, "hole_mass_mₑ": 2.8, "hole_masses_by_direction_mₑ": {"at 11° from c": 1.4, "at 11° from a": 3.2, "at 3° from the normal to the ac plane": 23}, "hole_density_of_states_mass_mₑ": 4.6, "effective_density_of_valence_states_at_300_K_per_cm3": 2.5e+20, "valence_top_at": "near k = (0.52, −0.21, 0.01)", "distance_to_the_next_valence_band_eV": 0.22}, "structure": {"cell": {"a": 6.449, "b": 7.037, "c": 7.637, "alpha": 98.6, "beta": 91.23, "gamma": 110.35}, "sites": [["Pb", "2i", 0.1817, 0.2541, 0.4243], ["Pb", "2i", 0.208, 0.2635, 0.8937], ["Hg", "2i", 0.3207, 0.7905, 0.3424], ["S", "2i", 0.2992, 0.7433, 0.8259], ["O", "2i", 0.0631, 0.8902, 0.3571], ["O", "2i", 0.1332, 0.5532, 0.7224], ["O", "2i", 0.1914, 0.8966, 0.8754], ["O", "2i", 0.3783, 0.688, -0.0111], ["O", "2i", 0.417, 0.2991, 0.6636], ["O", "2i", 0.5121, 0.1718, 0.2808]], "relaxed_in": "r²SCAN+rVV10", "starting_structure": "a calculated one from the Open Quantum Materials Database"}, "ground_state": {"method": "r²SCAN+rVV10", "program": "dft", "energy_above_hull_meV_per_atom": 0, "magnetic_order": "none"}, "notes_on_the_results": {"notes": ["The remaining notes are on the crystal's structure and ground state.", "The crystal's relaxation moved far from the starting structure."]}, "run_times": {"this_property": ["r²SCAN+rVV10 single point with band energies, 6 runs (20 atoms, 36 k-points): from 6 s (bands at 1 k-point) to 25 s (bands at 320 k-points) on 16 vCPUs (AMD EPYC), summing to 94 s.", "BoltzTraP2, band interpolation and Boltzmann transport (20 atoms, 3 bands, 613 irreducible k-points): 6 s on 4 vCPUs (Intel Xeon).", "Together these used 25 vCPU-minutes."]}}